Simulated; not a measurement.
{"formula": "K2Tl2PbCl6", "space_group": "C2/m", "property": "refractive index and optical absorption", "method": {"name": "r²SCAN+rVV10 by independent particles, moved to HSE06's gap, without excitons, local fields, phonons or spin–orbit coupling", "program": "dft", "known_error": "In our tests on 54 crystals with direct gaps over 1.2 eV, it missed the refractive index measured below the gap by 3% on average, while Abbe numbers were about a quarter too high, and absorption near the edge was often only half the measured."}, "notes": ["If p, d or f levels of Tl and Pb form a band edge, spin–orbit coupling mixes them, which can shrink the spread between polarisations.", "The onsets share the error of HSE06's gap. In our tests on ten halides of Tl or Pb, HSE06 without spin–orbit coupling missed the measured gap by 0.3 eV on average, either way.", "In our tests on five halides of Tl or Pb, HSE06's gap with the coupling was 0.4 to 1.0 eV narrower than the measured one.", "Coordinates of k are in the reciprocal axes of the conventional cell.", "The remaining notes are on the crystal's structure and ground state.", "Without spin–orbit coupling, the gap in r²SCAN+rVV10 of a halide of Tl or Pb is typically about 10% too narrow.", "With spin–orbit coupling a gap in r²SCAN+rVV10 is usually too narrow, so it needn't be nearer the real one than the gap without."], "caution": "Some of these results are doubtful; see the notes after them.", "values": {"refractive_index_at_long_wavelengths": 1.85, "electronic_permittivity": 3.43, "refractive_index_at_589_nm": 1.91, "refractive_index_at_589_nm_by_polarisation": {"at 28° from a": 1.88, "along b": 1.92, "at 47° from c": 1.93}, "birefringence_at_long_wavelengths": 0.038, "birefringence_at_589_nm": 0.051, "abbe_number": 21, "onset_of_direct_absorption_at_1_per_μm_eV": 4.25, "onset_above_band_gap_eV": 0.12, "onset_of_direct_absorption_at_10_per_μm_eV": 4.53, "direct_absorption_at_589_nm_per_μm": 0, "efficiency_of_an_ideal_solar_cell_0.5_μm_thick_by_direct_absorption_percent": 0.0}, "structure": {"cell": {"a": 7.799, "b": 12.972, "c": 7.6, "beta": 109.22}, "sites": [["K", "4g", 0, 0.3407, 0], ["Tl", "4h", 0, 0.178, 0.5], ["Pb", "2a", 0, 0, 0], ["Cl", "4i", 0.2238, 0, 0.7616], ["Cl", "8j", 0.2289, 0.1607, 0.2225]], "relaxed_in": "r²SCAN+rVV10", "starting_structure": "a calculated one from the Alexandria database"}, "ground_state": {"method": "r²SCAN+rVV10", "program": "dft", "energy_above_hull_meV_per_atom": 49, "magnetic_order": "none"}, "notes_on_the_results": {"notes": ["Every transition is moved up by 0.54 eV, which makes the least direct gap 4.24 eV, as in HSE06. The band gap in HSE06 is 4.13 eV, and without phonons nothing is absorbed between the two.", "The transition across r²SCAN+rVV10's least direct gap, at the zone-boundary point k = (0, 1, 0), is allowed: its Kane energy 2|p|²/m is 1.63 eV, as a mean over polarisations.", "Some polarisation reaches 1 per μm at 4.24 eV, and at 4.51 eV all of them do, a spread of 0.27 eV. The first polarisation lies at 36° from a and the last at 15° from c, 89° apart.", "Up to 11 eV, the mean ε₂, smoothed by 0.1 eV, has peaks of 3.5 at 5.1 eV and 6.1 at 6.6 eV.", "Spin–orbit coupling, which is left out, narrows the least direct gap by 0.50 eV, and may move the onsets by as much."]}, "run_times": {"this_property": ["HSE06 single point with band energies (11 atoms, 20 k-points, bands at 4 k-points): 16 s on 16 vCPUs (Intel Xeon).", "r²SCAN+rVV10 single point with independent-particle optics (11 atoms, 60 k-points, 113 bands, k·p interpolation between the k-points): 88 s on 4 vCPUs (Intel Xeon).", "r²SCAN+rVV10 single point with independent-particle optics (11 atoms, 60 k-points, 1 k-point for the optics, 30 empty bands): 54 s on 4 vCPUs (Intel Xeon).", "Together these used 14 vCPU-minutes."]}}